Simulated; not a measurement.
{"formula": "Nd2Al3Ge4", "space_group": "Cmce", "property": "electric field gradients and quadrupole couplings", "method": {"name": "r²SCAN", "program": "our DFT code", "known_error": "In our tests on 74 crystals, 83 quadrupole couplings of various elements lay typically 10% from the measured ones, and within 25% four times in five, though small ones can be far off."}, "notes": ["The gradients are for atoms at rest. Vzz is the tensor's principal value of largest size. A coupling is the size of eQVzz/h, for the isotope's tabulated quadrupole moment Q (Stone, IAEA, INDC(NDS)-0833, 2021). A site's number counts its element's sites in the structure's order.", "In our tests on five metals of lanthanides with 4f in the core, each relaxed in both codes, our DFT code's and VASP's gradients at atoms other than the lanthanide and Pt differed by up to a quarter, and small ones and their asymmetries by more.", "Any hyperfine field from the 4f moments of Nd is left out.", "The remaining notes are on the crystal's structure and ground state.", "Nd is calculated as trivalent, with its 4f electrons held in the core, so their moment and levels are left out. Its PAW file is pslibrary's, regenerated with an added f projector that was set by agreement with VASP."], "caution": "Some of these results are doubtful; see the notes after them.", "structure": {"cell": {"a": 6.108, "b": 14.945, "c": 7.948}, "sites": [["Nd", "8f", 0, 0.1141, 0.418], ["Al", "4a", 0, 0, 0], ["Al", "8e", 0.25, 0.2843, 0.25], ["Ge", "8e", 0.25, 0.4527, 0.25], ["Ge", "8f", 0, 0.1872, 0.0535]], "relaxed_in": "r²SCAN", "starting_structure": "a calculated one from the Materials Project"}, "values": {"sites": {"Nd": {"Vzz_1e21_V_per_m2": null}, "Al1": {"Vzz_1e21_V_per_m2": 2.09, "asymmetry": 0.5, "Vzz_axis": "at 86° to its shortest bond (to Ge)", "isotope": "27Al", "quadrupole_coupling_size_MHz": 7.42, "highest_NQR_line_MHz": 2.13}, "Al2": {"Vzz_1e21_V_per_m2": 2.51, "asymmetry": 0.88, "Vzz_axis": "at 90° to its shortest bond (to Ge)", "isotope": "27Al", "quadrupole_coupling_size_MHz": 8.88, "highest_NQR_line_MHz": 2.39}, "Ge1": {"Vzz_1e21_V_per_m2": 9.53, "asymmetry": 0.1, "isotope": "73Ge", "quadrupole_coupling_size_MHz": 45.2, "highest_NQR_line_MHz": 7.52}, "Ge2": {"Vzz_1e21_V_per_m2": 7.64, "asymmetry": 0.55, "isotope": "73Ge", "quadrupole_coupling_size_MHz": 36.2, "highest_NQR_line_MHz": 5.89}}}, "ground_state": {"method": "r²SCAN", "program": "our DFT code", "energy_above_hull_meV_per_atom": 55, "magnetic_order_without_4f_moments": "none"}, "notes_on_the_results": {"notes": ["In 10²¹ V/m², Vzz comes out as +2.14 (asymmetry 0.51) at Nd. That isn't given as a value, since the 4f electrons are frozen as a round shell, which leaves out their own gradient.", "By Löwdin's projections, Al1's p orbital along the axis of Vzz holds 0.60 electrons, and the two across it 0.67 each on average; Al2's p orbital along the axis of Vzz holds 0.59 electrons, and the two across it 0.69 each on average. These counts move charge from anions to cations, so they compare only between sites with like neighbours, and to about 0.03 electron. In our tests an imbalance of under 0.2 electron followed the gradient poorly.", "At Ge1 and Ge2, a coarser mesh of k-points may change the gradient by up to a quarter, or by 0.04 × 10²¹ V/m² where it is small.", "Where the asymmetry is near 1, Vzz's sign and axis say little."]}, "run_times": {"this_property": ["Our DFT code, r²SCAN single point with electric field gradients, 2 runs (18 atoms): 13 s (300 k-points) and 26 s (600 k-points) on 16 vCPUs (AMD EPYC).", "Our DFT code, r²SCAN single point (18 atoms, 300 k-points): 14 s on 16 vCPUs (AMD EPYC).", "Together these used 14 vCPU-minutes."]}}